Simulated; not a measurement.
{"material": "amorphous Sn₄₁In₂₉Ga₂₃Zr₇ oxide", "family": "amorphous oxide semiconductors", "design": {"base": "Sn", "second": "In", "second_percent": 29, "third": "Zr", "third_percent": 7, "fourth": "Ga", "fourth_percent": 23}, "nominal_atomic_percent": {"Ga": 8.39, "In": 10.58, "O": 63.5, "Sn": 14.96, "Zr": 2.55}, "method": "One cell of this glass, which learned potentials quenched from the melt and DFT then relaxed. One cell's values scatter about the glass's. Springs kept the hot anions from pairing. So fast a quench leaves more disorder than a real glass has, and the composition may really crystallise or unmix. VASP then calculated the cells in r²SCAN+rVV10 at one k-point, without spin. A cell counts as relaxed if no force is over 0.15 eV/Å. A learned potential proposes how the ions follow a strain or a field, and directions in which it slides are pinned. That can leave one cell's modulus a fifth too high. The moduli are Voigt's averages, an upper bound. Neighbours are counted within 1.32 times the cation's usual distance to its three nearest anions, and their means are over the cations. The mean bond length averages each kind of bond's median. The formation energy is from the elements' crystals and molecules, whose runs had their own cutoff and k-meshes, with no correction. The electrons' responses are plain r²SCAN's. ε∞ is from our DFT code, by perturbation theory on a 3×3×3 mesh, with the cells as VASP had relaxed them. The ions' part of κ is VASP's, with Born charges from a finite field at one k-point. The spectrum is VASP's, of independent electrons on a 3×3×3 mesh, with the empty bands raised by HSE06's shift. Tauc's line is fitted where α is 30,000 to 200,000 per cm, and no gap is given where it ends well below the cells' lowest transitions. The index is at 633 nm, from our DFT code's ε∞, with that spectrum's dispersion.", "check_against_measurements": {"summary": "Against measurements on dense films and bulk glasses of oxides and oxynitrides, this method's mean error, and its root-mean-square error in a change, were: density 1% low and 5% (45 cases); Young's modulus 18% low and 21% (29 cases); index 1% high and 3% (34 cases); dielectric constant κ 3% low and 37% (76 cases); Tauc gap 13% low and 23% (31 cases, and 1 with no value). Over amorphous materials of all sorts, they were 1% high and 2% for 50 bond lengths, and 1% high and 13% for 53 coordination numbers. No formation energy or thermal conductivity was compared. Those cases had ε∞ from VASP's finite field at one k-point, so the index and κ with our DFT code's ε∞ haven't been compared with measurements.", "properties": {"density": {"bar": "met", "least_change_taken_as_resolved": "12%"}, "Young's modulus": {"bar": "missed, with an error in a change of 21% (23% among films), against a bar of 11% and 64% for predicting no change", "least_change_taken_as_resolved": "26%"}, "refractive index": {"bar": "missed, with an error in a change of 4.1% among films, against a bar of 3.5% and 19% for predicting no change", "least_change_taken_as_resolved": "7%"}, "dielectric constant κ": {"bar": "missed, with an error in a change of 37% (45% among films), against a bar of 15% and 90% for predicting no change", "least_change_taken_as_resolved": "57%"}, "mean bond length": {"bar": "missed, with an error in a change of 2.7% among films, against a bar of 2% and 22% for predicting no change", "least_change_taken_as_resolved": "4%"}, "mean coordination number": {"bar": "missed, with an error in a change of 13% (15% among films), against a bar of 10% and 69% for predicting no change", "least_change_taken_as_resolved": "17%"}}}, "atoms_in_the_cell": {"Ga": 8, "In": 10, "O": 63, "Sn": 15, "Zr": 3}, "density_g_per_cm3": 6.266, "youngs_modulus_gpa": 125.914, "mean_coordination": 5.5, "mean_bond_length_angstrom": 2.07, "formation_energy_ev_per_atom": -2.003, "static_dielectric_constant": 13.772, "refractive_index": 2.069, "bulk_modulus_gpa": 108.16, "shear_modulus_gpa": 48.207, "electronic_dielectric_constant": 4.116, "hse06_gap_between_levels_at_gamma_ev": 2.794, "failures": [], "structure_from_the_learned_potential": {"cubic_cell_side_angstrom": 10.827, "positions_angstrom": {"Ga": [[3.052, 5.256, 10.327], [0.541, 10.391, 0.002], [10.383, 5.419, 1.385], [8.702, 9.219, 1.936], [9.085, 6.718, 7.383], [9.008, 1.912, 0.731], [4.129, 7.658, 6.353], [0.454, 2.854, 2.93]], "In": [[1.596, 8.608, 7.69], [6.264, 0.82, 1.153], [4.783, 9.07, 3.374], [1.406, 8.349, 2.184], [5.723, 5.244, 8.571], [7.58, 6.754, 3.087], [5.603, 5.391, 5.027], [3.849, 2.731, 4.148], [7.109, 9.527, 5.604], [5.717, 3.904, 1.221]], "O": [[10.734, 7.178, 8.195], [2.657, 2.001, 0.221], [1.181, 9.045, 9.695], [6.145, 8.686, 10.015], [0.32, 9.687, 6.345], [2.305, 7.432, 6.105], [7.903, 0.521, 10.689], [0.381, 1.476, 5.79], [6.676, 10.163, 7.626], [8.315, 1.674, 7.383], [3.697, 7.962, 1.822], [1.895, 4.712, 6.756], [10.734, 2.717, 8.148], [0.409, 3.783, 1.344], [1.376, 4.752, 9.88], [7.461, 2.475, 1.871], [7.773, 10.707, 2.435], [9.382, 4.88, 6.938], [9.324, 6.101, 10.812], [8.683, 8.222, 6.33], [3.659, 4.751, 1.205], [2.647, 10.385, 6.779], [4.685, 2.086, 2.382], [6.901, 3.691, 7.831], [3.412, 10.6, 3.679], [0.805, 6.797, 0.883], [10.292, 9.173, 0.939], [5.786, 5.425, 2.783], [6.601, 0.815, 4.964], [4.136, 10.788, 9.512], [3.64, 6.951, 10.143], [5.63, 2.324, 10.631], [6.714, 8.597, 3.813], [4.741, 10.288, 1.328], [5.494, 3.373, 5.253], [0.877, 9.419, 3.883], [7.61, 6.351, 8.48], [3.83, 8.548, 8.163], [2.224, 2.12, 8.593], [9.292, 3.273, 10.245], [2.875, 1.893, 5.696], [9.175, 5.274, 2.795], [9.015, 10.618, 5.07], [7.642, 5.871, 4.992], [6.273, 5.43, 10.64], [10.56, 6.534, 5.256], [8.338, 2.966, 4.969], [9.832, 1.743, 2.598], [0.368, 4.013, 4.415], [4.431, 7.137, 4.38], [7.491, 7.903, 1.362], [9.703, 10.525, 8.598], [5.067, 6.176, 6.864], [10.708, 1.21, 0.124], [1.917, 1.765, 3.179], [3.349, 4.745, 4.224], [8.761, 8.408, 9.733], [4.084, 4.133, 9.207], [5.022, 1.551, 7.588], [4.966, 9.29, 5.84], [9.336, 8.103, 3.254], [2.044, 10.1, 1.081], [1.795, 6.558, 3.27]], "Sn": [[3.146, 0.798, 1.813], [3.721, 6.098, 2.68], [7.463, 7.005, 10.408], [8.855, 3.465, 8.303], [9.858, 0.462, 6.826], [10.179, 8.553, 4.964], [6.581, 2.232, 6.428], [1.525, 2.83, 6.856], [10.598, 7.578, 10.151], [1.644, 5.744, 5.108], [4.533, 10.384, 7.54], [9.323, 4.769, 4.823], [7.842, 10.062, 9.204], [8.198, 1.382, 3.728], [4.056, 2.079, 9.444]], "Zr": [[4.178, 8.794, 10.441], [1.875, 0.087, 5.036], [0.853, 2.902, 10.12]]}}, "structure_relaxed_by_dft": {"cubic_cell_side_angstrom": 10.811, "positions_angstrom": {"Ga": [[3.028, 5.243, 10.309], [0.538, 10.38, 10.791], [10.377, 5.407, 1.382], [8.685, 9.208, 1.923], [9.073, 6.707, 7.361], [8.999, 1.922, 0.742], [4.123, 7.647, 6.347], [0.454, 2.843, 2.938]], "In": [[1.591, 8.596, 7.672], [6.253, 0.816, 1.147], [4.779, 9.061, 3.354], [1.397, 8.347, 2.178], [5.695, 5.243, 8.568], [7.573, 6.741, 3.085], [5.592, 5.388, 5.013], [3.846, 2.729, 4.146], [7.097, 9.52, 5.593], [5.706, 3.894, 1.224]], "O": [[10.731, 7.16, 8.172], [2.658, 1.999, 0.22], [1.203, 9.018, 9.68], [6.151, 8.684, 9.999], [0.318, 9.683, 6.337], [2.294, 7.424, 6.086], [7.9, 0.52, 10.679], [0.371, 1.487, 5.773], [6.672, 10.162, 7.619], [8.303, 1.67, 7.383], [3.687, 7.95, 1.791], [1.891, 4.716, 6.752], [10.71, 2.7, 8.148], [0.424, 3.769, 1.346], [1.336, 4.776, 9.85], [7.448, 2.48, 1.881], [7.744, 10.688, 2.438], [9.369, 4.861, 6.93], [9.313, 6.083, 10.792], [8.664, 8.225, 6.328], [3.642, 4.735, 1.207], [2.638, 10.381, 6.781], [4.683, 2.089, 2.371], [6.882, 3.688, 7.832], [3.416, 10.59, 3.681], [0.821, 6.787, 0.875], [10.274, 9.164, 0.924], [5.779, 5.419, 2.775], [6.576, 0.817, 4.954], [4.139, 10.769, 9.505], [3.71, 6.904, 10.095], [5.631, 2.318, 10.606], [6.705, 8.572, 3.809], [4.731, 10.266, 1.325], [5.486, 3.373, 5.25], [0.872, 9.419, 3.877], [7.588, 6.342, 8.458], [3.825, 8.535, 8.158], [2.213, 2.103, 8.584], [9.282, 3.284, 10.243], [2.868, 1.9, 5.693], [9.168, 5.262, 2.799], [9.001, 10.613, 5.062], [7.63, 5.867, 4.998], [6.285, 5.396, 10.63], [10.534, 6.53, 5.262], [8.327, 2.957, 4.972], [9.819, 1.727, 2.608], [0.371, 4.012, 4.421], [4.412, 7.14, 4.361], [7.483, 7.881, 1.352], [9.707, 10.515, 8.606], [5.062, 6.164, 6.852], [10.698, 1.219, 0.132], [1.914, 1.748, 3.183], [3.338, 4.741, 4.218], [8.762, 8.381, 9.702], [4.065, 4.114, 9.19], [5.016, 1.549, 7.572], [4.963, 9.281, 5.834], [9.336, 8.088, 3.24], [2.034, 10.097, 1.081], [1.777, 6.551, 3.257]], "Sn": [[3.142, 0.8, 1.81], [3.707, 6.092, 2.67], [7.457, 6.982, 10.386], [8.834, 3.464, 8.304], [9.847, 0.469, 6.826], [10.158, 8.547, 4.957], [6.574, 2.233, 6.421], [1.518, 2.833, 6.853], [10.594, 7.553, 10.127], [1.632, 5.736, 5.097], [4.53, 10.37, 7.529], [9.304, 4.756, 4.823], [7.837, 10.039, 9.197], [8.178, 1.377, 3.728], [4.056, 2.069, 9.422]], "Zr": [[4.179, 8.778, 10.426], [1.867, 0.095, 5.028], [0.857, 2.9, 10.114]]}}, "run_times": ["r²SCAN response to a field in our DFT code, 4 runs (99 to 101 atoms): 26 to 35 s each on one H100."]}